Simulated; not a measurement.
{"step": "SiH3OCH3* → CH3O* + SiH3*", "face": "TaSi₂(10-12)", "about": "Part of a network of reactions for the thermal atomic layer deposition of TaSi2 on itself. The slab was cut from the crystal at rev-vdW-DF2's lattice (a = 4.800, c = 6.586 Å), and is 7.6 Å thick, with its lowest 52% of atoms held and Si outermost. In rev-vdW-DF2 it had the lowest surface energy of 24 endings of 6 low-index faces that aren't polar, each in its smallest cell, at chemical potentials midway between those of the film's equilibria with its two neighbouring solids. In rev-vdW-DF2's tests of this slab with Cl, CO and an adatom, a finer k-mesh than the energies' moved an energy of adsorption by up to 0.009 eV (0.6%), a wider cell (where the site was the same) by 0.01 eV (0.7%), and more held layers by 0.06 eV (3.8%), where the percentages are of those energies' mean size.", "method": "Plane-wave PAW DFT in our DFT code. rev-vdW-DF2 made the structures and vibrations, from starts that learned potentials proposed, and r²SCAN+rVV10, optB88-vdW and RPBE are single points on those structures. optB88-vdW is close kin to rev-vdW-DF2, so their agreement shows little, and RPBE has no dispersion, so it binds large fragments too weakly. A star marks what is adsorbed. Each fragment is alone in its cell on a clean face, where a film that grows is crowded and rough. Energies are electronic, with no zero-point energy unless they say so. The slab is Ta27Si60, with its lowest 45 atoms held, in a cell of 1.53 nm² by 25 Å, with a dipole correction. Its k-mesh is 2×2 shifted for structures and 3×3 shifted for energies, which are extrapolated from a Gaussian smearing of 0.2 eV. Each energy had a search for lower electronic states. rev-vdW-DF2's also tested for a magnet, and the other methods have spin only where it found one. Wavenumbers are with the slab held still, so by the reduced mass the stretch of a bond to one of its atoms is too low, by up to about half where that atom is much the lighter. Reactants and products are each at their lowest found, and apart, from runs that aren't among those timed here. For a metal complex that any cycle doses, a whole silane, H2, O2, O3 and N2O, that is only among the forms in which it lands from the gas. Free molecules and solids were relaxed in rev-vdW-DF2 too, in cells and meshes of their own, and each method has one cutoff for them and the slab. Atoms count as bonded within 1.22 times the sum of their covalent radii plus 0.1 Å, and hollows of different stacking aren't told apart.", "search": "The learned potential PET-MAD began 18 scans and 40 guesses with the bonds half made, and refined the lowest, which it also tried at 24 other places. Another learned potential climbed from 32 copies of the lowest tops. DFT tried 3 of the lowest paths, and a lower one may exist. Moves between sites and conformers are taken to be faster than the step. One calculator jumped between all these structures, which is the likely cause of any warning on its trajectory's energy.", "known_errors": ["Against 15 barriers of small molecules on Ru, Rh, Ir and NiAl, derived from measurements (three are those of functionals that match molecular beams, one of them RPBE), the mean absolute error was 0.41 eV (46% of the mean size) in rev-vdW-DF2, 0.50 (55%) in r²SCAN+rVV10, 0.35 (39%) in optB88-vdW and 0.16 (18%) in RPBE. On average rev-vdW-DF2 put the 7 from the gas 0.56 eV (77%) too low, the 5 splittings on the surface 0.29 eV (31%) too low and the 3 recombinations 0.28 eV (22%) too high. In rev-vdW-DF2, 29 differences between them of over 0.2 eV (0.87 on average) were 58% off, and 86% had the right sign. So rev-vdW-DF2 missed our pass mark (0.2 eV and 25%, with differences under 50% off and 85% right in sign). RPBE met it. Trends between faces are barely tested. No measured case had a halogen, a precursor or a large ligand, or was on Mo or a silicide.", "A random 162 steps were searched again on PET-MAD alone, about three times as hard and from another seed. In rev-vdW-DF2 its top was over 0.1 eV lower (about 14% of a typical barrier) in 24, and that much higher in 11. Only 10 of the lower ones were converged saddles that lead to the products, and those were at most 0.5 eV lower.", "As a test of the program alone, VASP made r²SCAN+rVV10 single points on the same structures for 1099 steps of smaller fragments without spin. Its barriers differed from our DFT code's by a mean 0.004 eV (0.6% of their mean size), and by at most 0.03."], "outcome": "The top is a saddle that was converged on DFT's forces, with a negative curvature along its mode. DFT relaxations from its two sides gave the structures before and after it. Those could stop at 0.05 eV/Å, so either may be a shelf and no true minimum.", "top_above_the_reactants_eV": {"rev-vdW-DF2": 0.16, "r²SCAN+rVV10": 0.17, "optB88-vdW": 0.28, "RPBE": 0.18, "range": "0.12 eV, 61% of their mean size (0.12 eV without RPBE)"}, "top_above_the_free_molecule_eV": {"rev-vdW-DF2": -1.03, "r²SCAN+rVV10": -1.12, "optB88-vdW": -0.83, "RPBE": -0.05, "range": "1.07 eV, 141% of their mean size (0.29 eV without RPBE)", "signs": "agree"}, "reaction_energy_eV": {"rev-vdW-DF2": -0.39, "r²SCAN+rVV10": -0.48, "optB88-vdW": -0.43, "RPBE": -0.37, "range": "0.11 eV, 26% of their mean size (0.09 eV without RPBE)", "signs": "agree"}, "rates": {"about": "By transition-state theory, at kT/h over the highest in free energy of the top and the two sides, with no tunnelling, diffusion or count of equivalent paths. Where two fragments meet, a constant is per site, and is to be multiplied by both coverages. The adsorbate's atoms vibrate harmonically on a rigid slab, with imaginary modes and those under 50 cm⁻¹ raised to that, which understates the entropy of what is loosely bound.", "°C": [200, 300, 400], "forward": {"rev-vdW-DF2_zero_point_change_to_the_top_eV": -0.02, "rev-vdW-DF2_prefactor_over_the_top_at_300_°C_per_s": "2.3e+12", "log10_rate_constant_per_s": {"rev-vdW-DF2": [10.9, 11.1, 11.3], "r²SCAN+rVV10": [10.8, 11.1, 11.3], "optB88-vdW": [9.6, 10.1, 10.4], "RPBE": [10.7, 11.0, 11.2], "range": [1.3, 1.0, 0.9], "range_without_RPBE": [1.3, 1.0, 0.9]}}, "backward": {"rev-vdW-DF2_zero_point_change_to_the_top_eV": -0.04, "rev-vdW-DF2_prefactor_over_the_top_at_300_°C_per_s": "3.7e+12", "log10_rate_constant_per_s": {"rev-vdW-DF2": [7.2, 8.1, 8.8], "r²SCAN+rVV10": [6.1, 7.3, 8.1], "optB88-vdW": [5.5, 6.8, 7.6], "RPBE": [7.2, 8.1, 8.8], "range": [1.7, 1.3, 1.2], "range_without_RPBE": [1.7, 1.3, 1.2]}}, "from_the_gas": {"about": "Of an ideal gas that is trapped at every collision, and then either leaves or takes this step, on 15 sites a nm².", "collisions_per_site_and_s_at_10_Pa": [10000.0, 9300.0, 8600.0], "log10_chance_per_collision": {"rev-vdW-DF2": [0.0, 0.0, 0.0], "r²SCAN+rVV10": [0.0, 0.0, 0.0], "optB88-vdW": [0.0, 0.0, 0.0], "RPBE": [-4.6, -4.7, -4.7], "range": [4.6, 4.7, 4.7], "range_without_RPBE": [0.0, 0.0, 0.0]}}}, "in_rev-vdW-DF2": {"apart": {"SiH3OCH3*": "O to 1 Si; Si to 1 Si and 1 Ta; H to 1 Ta", "CH3O*": "O to 1 Si and 1 Ta", "SiH3*": "Si to 1 Si and 1 Ta; H to 1 Ta"}, "along_the_path": {"before": {"eV_against_the_top_on_the_structures_mesh": -0.07, "parting_O5–Si6_Å": 1.93, "bonded": "O to 1 Si; Si to 2 Si and 2 Ta; H to 1 Ta (×2)"}, "top": {"eV_against_the_top_on_the_structures_mesh": 0.0, "parting_O5–Si6_Å": 2.45, "bonded": "O to 1 Si; Si to 2 Si and 2 Ta; H to 1 Ta (×2)"}, "after": {"eV_against_the_top_on_the_structures_mesh": -0.02, "parting_O5–Si6_Å": 2.77, "bonded": "O to 1 Si; Si to 2 Si and 2 Ta; H to 1 Ta (×2)"}}, "at_the_top": {"bonds_to_the_slab_Å": {"O5–Si(s)": [1.71], "Si6–Si(s)": [2.49, 2.69], "Si6–Ta(s)": [2.64, 2.65], "H8–Ta(s)": [1.88], "H9–Ta(s)": [1.91]}, "own_bonds_Å": {"C1–H2": 1.1, "C1–H3": 1.1, "C1–H4": 1.1, "C1–O5": 1.44, "Si6–H7": 1.49, "Si6–H8": 1.68, "Si6–H9": 1.76}, "bader_charge_e": -1.16, "bader_charges_e": {"C1": 0.46, "H2": 0.02, "H3": 0.03, "H4": 0.01, "O5": -1.34, "Si6": 1.31, "H7": -0.6, "H8": -0.56, "H9": -0.5}, "work_function_eV": {"clean": 4.94, "with_it": 4.62}, "d_band_centre_of_the_bonded_atoms_when_clean_eV": 0.59, "largest_move_of_a_slab_atom_Å": 0.21, "wavenumbers_cm-1": "29i 55 83 150 210 230 248 278 453 496 549 565 728 960 988 1129 1143 1259 1413 1430 1438 1439 1491 2130 2911 2978 3022", "structure_Å": "C1 0.00 0.00 2.27; H2 0.72 0.74 1.89; H3 0.36 -0.43 3.21; H4 -0.97 0.50 2.44; O5 -0.17 -1.08 1.33; Si6 -2.33 -1.89 0.51; H7 -2.62 -1.74 1.97; H8 -3.88 -2.52 0.36; H9 -1.52 -3.44 0.68; Si(s) 0.02 -0.90 -0.36; Ta(s) -3.99 -2.34 -1.50; Ta(s) -0.99 -3.45 -1.15; Si(s) -3.00 0.23 -0.62"}}, "run_times": ["a search for a fragment's poses with the learned potential PET-MAD (96 atoms): 976 s on 16 vCPUs (AMD EPYC).", "a search for a step's saddles with the learned potential PET-MAD (96 atoms): 3,023 s on 16 vCPUs (Intel Xeon).", "rev-vdW-DF2 search for a saddle and its ends in our DFT code, with the learned potential PET-MAD choosing the steps (96 atoms): 1,105 s on 16 vCPUs (Intel Xeon).", "rev-vdW-DF2 relaxation of a slab in our DFT code (87 atoms): 36 s on 16 vCPUs (AMD EPYC).", "rev-vdW-DF2 single point on a slab in our DFT code, with a search for lower electronic states, 3 runs (87 to 96 atoms): 24 to 390 s each on 16 vCPUs (AMD EPYC).", "r²SCAN+rVV10 single point on a slab in our DFT code, with a search for lower electronic states, 2 runs (87 to 96 atoms): 135 to 205 s each on 16 vCPUs (AMD EPYC).", "optB88-vdW single point on a slab in our DFT code, with a search for lower electronic states, 2 runs (87 to 96 atoms): 43 to 96 s each on 16 vCPUs (AMD EPYC).", "RPBE single point on a slab in our DFT code, with a search for lower electronic states, 2 runs (87 to 96 atoms): 48 to 98 s each on 16 vCPUs (AMD EPYC, Intel Xeon).", "searches for saddles and their ends with a learned potential, and not DFT (96 atoms): 10 s on one shared H100.", "rev-vdW-DF2 force constants of an adsorbate by finite differences in our DFT code, 2 runs (96 atoms): 386 to 828 s each on 16 vCPUs (AMD EPYC, Intel Xeon)."]}